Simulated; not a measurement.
{"formula": "CsRbI2", "space_group": "P4/mmm", "property": "spin–orbit splittings at the band edges", "method": {"name": "r²SCAN with spin–orbit coupling", "program": "dft", "known_error": "In our tests on 11 semiconductors with no atom heavier than tellurium, r²SCAN's split-off energies were typically 5% under the measured ones (in Carrier and Wei, arXiv:cond-mat/0403409), while its gaps are usually too narrow, and its spin splittings have had only one test against measurement (Sakano et al., arXiv:1205.3005)."}, "notes": ["The bands, and so the gap, were made self-consistent with spin–orbit coupling, with no atom moved.", "The crystal has an inversion, which with time reversal keeps every level twofold, so no band's spins are split.", "The remaining notes are on the crystal's structure and ground state.", "The gap of a halide in r²SCAN+rVV10 is typically 25 to 35% too narrow, by our tests.", "With spin–orbit coupling a gap in r²SCAN+rVV10 is usually too narrow, so it needn't be nearer the real one than the gap without."], "values": {"r²SCAN_gap_without_the_coupling_eV": 4.48, "r²SCAN_gap_with_the_coupling_eV": 4.32, "valence_top_at": "Z", "conduction_bottom_at": "Γ", "valence_spin_splitting_meV": 0, "valence_spin_splitting_coefficient_α_eV_Å": 0, "conduction_spin_splitting_meV": 0, "conduction_spin_splitting_coefficient_α_eV_Å": 0}, "structure": {"cell": {"a": 4.447, "c": 8.933}, "sites": [["Cs", "1a", 0, 0, 0], ["Rb", "1b", 0, 0, 0.5], ["I", "2h", 0.5, 0.5, 0.2594]], "relaxed_in": "r²SCAN+rVV10", "starting_structure": "a calculated one from the Alexandria database"}, "ground_state": {"method": "r²SCAN+rVV10", "program": "dft", "energy_above_hull_meV_per_atom": 3, "magnetic_order": "none"}, "notes_on_the_results": {"notes": ["Without the coupling, the valence edge at X has three levels within 276 meV. With it, the second pair of levels there lies 63 meV lower than the first, and the third 612 meV lower. The closest fit to one threefold level has a split-off energy of 549 meV. That doesn't count as a value, since the fit misses one of the levels by 71 meV.", "Without the coupling, the conduction edge at Γ has three levels within 257 meV. With it, the second pair of levels there lies 225 meV higher than the first, and the third 254 meV higher. The closest fit to one threefold level has a split-off energy of under 1 meV. That doesn't count as a value, since unrelated levels can fit so small an energy by chance."]}, "run_times": {"this_property": ["r²SCAN single point, 2 runs (4 atoms): 6 s (75 k-points) and 7 s (216 k-points) on 4 vCPUs (AMD EPYC).", "r²SCAN single point with band energies, 3 runs (4 atoms, 75 k-points): from 5 s (bands at 25 k-points) to 8 s (bands at 58 k-points) on 4 vCPUs (AMD EPYC), summing to 18 s.", "r²SCAN+SOC single point with band energies (4 atoms, 75 k-points, with a search for the band edges over many further k-points): 5 s on 16 vCPUs (AMD EPYC).", "Together these used 3.4 vCPU-minutes."]}}